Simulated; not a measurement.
{"formula": "YPdGa2", "space_group": "Cmcm", "property": "phonon spectrum", "method": {"name": "harmonic phonons by finite displacements in r²SCAN", "program": "The DFT code for the forces and phonopy 4.13 for the interpolation, with our own scripts for the force constants and sums", "known_error": "In our tests on crystals that r²SCAN makes metals without moments, the entropy at 298 K was typically 2% from the measured one and at worst 13% too low (13 crystals), the highest optical frequency at Γ, without any longitudinal shift, typically 4% and at worst 14% (14), and the zone's boundary wasn't tested."}, "notes": ["The force constants are from frozen waves at 14 distinct wavevectors, on a superlattice that is at least 13 Å across.", "The electrons are smeared by 0.15 eV, which weakens any anomaly that comes from the Fermi surface.", "The sums over the modes are given whether or not the crystal survives to each temperature, and leave out anharmonicity, thermal expansion and the electrons' part.", "The k-points can move a metal's low modes far: in our tests a denser mesh raised one by half in one metal, and made a large imaginary one real in another.", "An instability that the Fermi surface causes between the calculated wavevectors could be missed, as could a weak one to a uniform strain.", "The Debye temperature is that of a Debye spectrum with the same mean frequency, and can lie far from the usual one, which rests on the sound waves.", "The dispersion's lines are in the reciprocal axes of the conventional cell, and run from Γ up to the wave that doubles the primitive cell. A point with * is interpolated, which is least sure for the lowest branches, and can make a real mode imaginary.", "Wavevectors q are in the reciprocal axes of the conventional cell. After ≡ comes the shortest equivalent one."], "structure": {"cell": {"a": 4.409, "b": 10.11, "c": 6.578}, "sites": [["Y", "4c", 0, 0.0888, 0.25], ["Pd", "4c", 0, 0.799, 0.25], ["Ga", "8f", 0, 0.3727, 0.0548]], "relaxed_in": "r²SCAN", "starting_structure": "a calculated one from the Materials Project"}, "values": {"has_imaginary_modes": false, "highest_frequency_cm-1": 237, "optical_frequencies_at_gamma_cm-1": [93, 93, 102, 102, 124, 128, 131, 131, 139, 143, 147, 149, 162, 168, 170, 174, 192, 196, 205, 216, 224], "frequencies_at_zone_boundary_cm-1": {"q = (1/2, 1/2, 0)": [58, 66, 86, 93, 102, 103, 108, 116, 117, 120, 132, 132, 143, 147, 147, 162, 163, 164, 175, 184, 185, 185, 235, 236], "q = (0, 0, 1/2)": [61, 61, 77, 77, 98, 98, 109, 109, 119, 119, 128, 128, 143, 143, 166, 166, 176, 176, 185, 185, 188, 188, 226, 226], "q = (1, 0, 0) ≡ (0, 1, 0)": [67, 68, 69, 70, 80, 99, 119, 123, 124, 128, 134, 143, 144, 146, 154, 155, 156, 157, 162, 185, 188, 208, 216, 231], "q = (1/2, 1/2, 1/2)": [74, 74, 92, 92, 98, 98, 100, 100, 111, 111, 130, 130, 142, 142, 158, 158, 171, 171, 188, 188, 196, 196, 225, 225], "q = (1, 0, 1/2) ≡ (0, 1, 1/2)": [82, 82, 86, 86, 96, 96, 100, 100, 108, 108, 135, 135, 152, 152, 164, 164, 167, 167, 170, 170, 191, 191, 230, 230]}, "dispersion_cm-1": {"(ζ, 0, 0)": {"ζ = 0": [0, 0, 0, 93, 93, 102, 102, 124, 128, 131, 131, 139, 143, 147, 149, 162, 168, 170, 174, 192, 196, 205, 216, 224], "ζ = 1/4*": [41, 59, 83, 84, 89, 103, 109, 113, 119, 126, 129, 137, 140, 143, 159, 161, 169, 171, 180, 183, 192, 196, 227, 230], "ζ = 1/2": [63, 65, 70, 96, 102, 106, 114, 117, 117, 119, 128, 136, 144, 147, 148, 155, 164, 165, 179, 181, 183, 187, 235, 237], "ζ = 3/4*": [65, 70, 77, 87, 95, 101, 102, 111, 124, 129, 131, 132, 138, 143, 148, 160, 164, 164, 175, 178, 186, 196, 229, 233], "ζ = 1": [67, 68, 69, 70, 80, 99, 119, 123, 124, 128, 134, 143, 144, 146, 154, 155, 156, 157, 162, 185, 188, 208, 216, 231]}, "(0, ζ, 0)": {"ζ = 0": [0, 0, 0, 93, 93, 102, 102, 124, 128, 131, 131, 139, 143, 147, 149, 162, 168, 170, 174, 192, 196, 205, 216, 224], "ζ = 1/4*": [20, 23, 41, 92, 96, 97, 103, 123, 127, 128, 129, 143, 146, 147, 151, 161, 164, 169, 178, 191, 193, 206, 216, 225], "ζ = 1/2": [38, 43, 78, 87, 88, 101, 104, 109, 125, 126, 135, 143, 146, 153, 153, 156, 159, 165, 183, 185, 189, 206, 216, 228], "ζ = 3/4*": [54, 58, 79, 79, 89, 99, 110, 116, 121, 124, 143, 143, 144, 145, 154, 156, 159, 160, 170, 186, 187, 207, 216, 230], "ζ = 1": [67, 68, 69, 70, 80, 99, 119, 123, 124, 128, 134, 143, 144, 146, 154, 155, 156, 157, 162, 185, 188, 208, 216, 231]}, "(0, 0, ζ)": {"ζ = 0": [0, 0, 0, 93, 93, 102, 102, 124, 128, 131, 131, 139, 143, 147, 149, 162, 168, 170, 174, 192, 196, 205, 216, 224], "ζ = 1/8*": [17, 21, 29, 90, 94, 103, 104, 123, 125, 127, 131, 137, 139, 149, 160, 160, 168, 169, 174, 191, 195, 204, 218, 224], "ζ = 1/4*": [34, 41, 55, 85, 95, 106, 108, 111, 125, 125, 126, 134, 137, 155, 159, 165, 168, 170, 177, 188, 193, 201, 222, 225], "ζ = 3/8*": [49, 59, 69, 84, 91, 105, 105, 114, 117, 123, 125, 133, 139, 149, 164, 168, 168, 180, 181, 183, 189, 196, 225, 226], "ζ = 1/2": [61, 61, 77, 77, 98, 98, 109, 109, 119, 119, 128, 128, 143, 143, 166, 166, 176, 176, 185, 185, 188, 188, 226, 226]}}, "density_of_states": {"bin_width_cm-1": 20, "percent_of_modes": [0, 0, 2, 7, 12, 15, 14, 13, 14, 12, 1, 8]}, "mean_frequency_cm-1": 140, "mean_frequency_by_element_cm-1": {"Y": 136, "Pd": 122, "Ga": 151}, "debye_temperature_of_the_mean_frequency_K": 268, "widest_gap_cm-1": 8, "branch_groups": [{"branches": 22, "range_cm-1": [0, 208], "kinetic_energy_percent": {"Ga": 47, "Pd": 27, "Y": 26}}, {"branches": 2, "range_cm-1": [216, 237], "kinetic_energy_percent": {"Ga": 86}}], "zero_point_energy_meV_per_atom": 26.0, "vibrational_free_energy_meV_per_atom": {"50 K": 25, "100 K": 21, "200 K": -1, "298 K": -34, "600 K": -178, "1000 K": -430}, "vibrational_entropy_J_per_K_mol_atoms": {"50 K": 3.8, "100 K": 13.1, "200 K": 27.5, "298 K": 36.8, "600 K": 53.9, "1000 K": 66.6}, "isochoric_heat_capacity_J_per_K_mol_atoms": {"50 K": 8.7, "100 K": 17.8, "200 K": 22.8, "298 K": 23.9, "600 K": 24.7, "1000 K": 24.9}, "isochoric_specific_heat_at_298_K_J_per_g_K": 0.286, "mean_on_site_force_constant_N_per_m": {"Y": 107, "Pd": 103, "Ga": 103}, "rms_displacement_along_one_axis_at_298_K_Å": {"Y": 0.082, "Pd": 0.083, "Ga": 0.087}, "rms_displacement_along_one_axis_at_0_K_Å": {"Y": 0.04, "Pd": 0.038, "Ga": 0.043}, "rms_displacement_by_axis_at_298_K_Å": {"Y": {"a": 0.08, "b": 0.081, "c": 0.086}, "Pd": {"a": 0.078, "b": 0.081, "c": 0.091}, "Ga": {"a": 0.089, "b": 0.093, "c": 0.077}}}, "ground_state": {"method": "r²SCAN", "program": "dft", "energy_above_hull_meV_per_atom": 0, "magnetic_order": "none"}, "notes_on_the_results": {"notes": ["The zone's boundary is listed only where a wave doubles the cell. The softest mode there has 46% of its kinetic energy on Ga, 42% on Pd and 12% on Y."]}, "run_times": {"this_property": ["r²SCAN single point (8 atoms, 768 k-points): 29 s on 4 vCPUs (AMD EPYC).", "r²SCAN single point, 74 runs: from 25 s (8 atoms, 768 k-points) to 3.3 min (32 atoms, 192 k-points) on 16 vCPUs (AMD EPYC), summing to 1.8 h.", "phonopy, phonon spectrum and thermal properties from given force constants (8 atoms): 2 s on 4 vCPUs (AMD EPYC).", "phonopy, phonon density of states from given force constants (8 atoms): 1 s on 4 vCPUs (AMD EPYC).", "phonopy, phonon dispersion from given force constants (8 atoms): 1 s on 4 vCPUs (AMD EPYC).", "Together these used 29 vCPU-hours."]}}